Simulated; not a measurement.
{"formula": "Ag3VO4", "space_group": "C2/c", "property": "relaxed structure and ground state", "method": {"name": "rVV10", "program": "VASP 6.6.1", "in_general": "The crystal is relaxed with density functional theory in VASP, a plane-wave PAW code, using rVV10, a nonlocal van der Waals functional, with spin. DFT starts from a learned potential's guess (PET-MAD or PET-OMat) where that lies near the starting structure, and from the starting structure too where the guess goes far. A few collinear magnetic orders are tried wherever a moment survives, and the relaxation keeps the starting symmetry unless such an order lowers it. All this is at 0 K, for perfectly ordered crystals, without zero-point energy, spin–orbit coupling or a Hubbard U. VASP gives the energies, forces and stresses, and our own optimiser moves the atoms and the cell, with the stress corrected for the finite cutoff."}, "values": {"volume_Å3_per_atom": 14.95, "density_g_per_cm3": 6.09, "formation_energy_eV_per_atom": -1.254, "band_gap_eV": 0.77, "least_direct_gap_eV": 1.04, "magnetic_order": "none"}, "structure": {"cell": {"a": 10.254, "b": 5.03, "c": 10.308, "beta": 115.89}, "sites": [["Ag", "4a", 0, 0, 0], ["Ag", "8f", 0.2372, 0.4511, 0.0954], ["V", "4e", 0, 0.532, 0.25], ["O", "8f", 0.0939, 0.3281, 0.3986], ["O", "8f", 0.1204, 0.2688, 0.7122]], "relaxed_in": "rVV10", "starting_structure": "a measured one from the Crystallography Open Database", "before_relaxation": {"space_group": "C2/c", "cell": {"a": 10.177, "b": 4.979, "c": 10.215, "beta": 115.69}, "sites": [["Ag", "4a", 0, 0, 0], ["Ag", "8f", 0.2398, 0.4592, 0.0977], ["V", "4e", 0, 0.5362, 0.25], ["O", "8f", 0.0936, 0.3343, 0.3973], ["O", "8f", 0.1185, 0.2639, 0.7107]]}}, "measured": ["Measured at 100 K: a = 10.177 Å, b = 4.979 Å, c = 10.215 Å and β = 115.69° (Cloet et al., Chemistry of Materials, 2012; COD 4001677). The relaxed volume is 2.5% larger. In the measured cell, the relaxed fractional coordinates put every atom within 0.05 Å of its measured place."], "notes_on_the_results": {"notes": ["Relaxed Ag₃VO₄: space group C2/c, 16 atoms in the primitive cell, 14.95 Å³ per atom, 6.09 g/cm³", "Neighbours: Ag1 has 4 O (2 at 2.37 and 2 at 2.40 Å) and 2 Ag at 3.15 Å [AgO₄ square, angles 82 to 98°]. Ag2 has 4 O at 2.18 to 2.55 Å and 2 Ag at 2.91 and 3.15 Å [AgO₄, with angles of 80 to 179°]. V has 4 O (2 at 1.74 and 2 at 1.76 Å) [VO₄ tetrahedron]. O1 has 1 V at 1.74 Å and 3 Ag (1 at 2.21, 1 at 2.37 and 1 at 2.55 Å). O2 has 1 V at 1.76 Å and 3 Ag (1 at 2.18, 1 at 2.40 and 1 at 2.48 Å). The shortest Ag–V distance is 3.24 Å.", "Formation energy: −1.254 eV per atom, from fcc Ag (space group Fm-3m), bcc V (space group Im-3m) and O₂ molecules.", "Magnetism: no moments. No lower state came from starting with parallel or opposed spins.", "Band gap (rVV10): 0.77 eV, indirect, from a point near k = (0, 0.56, 0) to a point near k = (0, 0.16, 0). The least direct gap is 1.04 eV, at a point near k = (0, 0.3, 0). Here k is in the reciprocal axes of the conventional cell."]}, "run_times": {"this_calculation": ["VASP, rVV10 single point, 6 runs (16 atoms): from 66 s (50 k-points, light settings) to 2.5 min (98 k-points) on 32 vCPUs (AMD EPYC), summing to 11 min.", "The learned potential PET-OMat, finite-difference Hessian to precondition DFT's relaxation (16 atoms): 9 s on 4 vCPUs (AMD EPYC).", "VASP, rVV10 relaxation (16 atoms, 50 k-points, 5 steps): 4.2 min on 32 vCPUs (AMD EPYC).", "VASP, rVV10 single point with band energies (16 atoms, 98 k-points, bands at 217 k-points): 9.6 min on 32 vCPUs (AMD EPYC).", "Together these used 13 vCPU-hours."]}}